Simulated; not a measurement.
{"formula": "Cs2RbIrBr6", "space_group": "Fm-3m", "property": "orbital make-up of the electronic states", "method": {"name": "r²SCAN+rVV10, with Löwdin's projections of the states", "program": "our DFT code", "known_error": "In our tests on 61 crystals, our DFT code and VASP agreed within 0.05 eV on a centre and 1 point on a share nine times in ten, but another choice of orbitals often changes a share by 10 to 60% of itself, and typically moves a centre by 0.1 eV, or by 0.3 for an early metal's d and 0.7 for a metal's p."}, "notes": ["Our DFT code projects the states on free atoms' orbitals, made orthogonal by Löwdin's method, and our own script averages over energy, so counts and shares are approximate.", "A shell's centre is the mean energy of the middle 80% of its filled states, over all its element's atoms, and its marks are the means around their 10% and 90% points. Its count includes its share of the bonds, so a formally empty shell has one too.", "Energies are from the valence-band top, and states are counted down to −12 eV, or −17 for Cs 5p, Rb 4p and Br 4p. A shell may have gaps between its marks, so its centre is a mean and needn't be a level. Weight in a distant band can pull a mark far out, and the centre too.", "The shares of the highest filled and the lowest empty state are means over any states that are degenerate with them. Those within 0.3 eV can differ, since a flatter band nearby can outweigh that state.", "The rest of the states lies in shells that aren't named, such as most elements' outer s, or in no orbital, as between the atoms. Most metals' empty p shells aren't projected on, so their neighbours' counts and shares take in part of that weight.", "The empty d shell of Cs isn't projected on, so the other atoms' shares take in part of that weight.", "These states are calculated without spin–orbit coupling, which would split Br 4p, Cs 5p, Ir 5d and Rb 4p.", "The remaining notes are on the crystal's structure and ground state.", "In our tests on compounds of Rh, Ir, Pd, Pt or Au with oxygen or a halogen, the gap in r²SCAN+rVV10 was typically 30 to 50% narrower than HSE06's, which may itself be too wide.", "With spin–orbit coupling a gap in r²SCAN+rVV10 is usually too narrow, so it needn't be nearer the real one than the gap without."], "structure": {"cell": {"a": 11.262}, "sites": [["Cs", "8c", 0.25, 0.25, 0.25], ["Rb", "4a", 0, 0, 0], ["Ir", "4b", 0.5, 0.5, 0.5], ["Br", "24e", 0.2791, 0, 0]], "relaxed_in": "r²SCAN+rVV10", "starting_structure": "a calculated one from the Alexandria database"}, "values": {"filled_shells": {"Cs 5p": {"electrons_per_atom": 6.0, "centre_eV": -7.63, "lower_mark_eV": -7.7, "upper_mark_eV": -7.6}, "Rb 4p": {"electrons_per_atom": 6.0, "centre_eV": -10.4, "lower_mark_eV": -10.4, "upper_mark_eV": -10.3}, "Ir 5d": {"electrons_per_atom": 7.6, "centre_eV": -1.99, "lower_mark_eV": -4.2, "upper_mark_eV": -0.1}, "Br 4p": {"electrons_per_atom": 5.5, "centre_eV": -2.29, "lower_mark_eV": -4.2, "upper_mark_eV": -0.9}}, "shares_within_0.3_eV_of_the_valence_band_top_percent": {"Ir 5d": 63, "Br 4p": 34, "the rest": 3}, "shares_within_0.3_eV_of_the_conduction_band_bottom_percent": {"Ir 5d": 49, "Br 4p": 34, "the rest": 17}, "shares_of_the_highest_filled_state_percent": {"Ir 5d": 61, "Br 4p": 38, "the rest": 1}, "shares_of_the_lowest_empty_state_percent": {"Ir 5d": 50, "Br 4p": 30, "the rest": 21}}, "ground_state": {"method": "r²SCAN+rVV10", "program": "our DFT code", "energy_above_hull_meV_per_atom": 34, "magnetic_order": "none"}, "notes_on_the_results": {"notes": ["The highest energy at which Cs 5p holds most of the states is −7.58 eV, and the next band begins 2.30 eV above that. The highest energy at which Rb 4p holds most of the states is −10.38 eV, and the next band begins 2.65 eV above that."]}, "run_times": {"this_property": ["Our DFT code, r²SCAN+rVV10 single point with density of states (10 atoms, 4×4×4 k-mesh, 9×9×9 k-mesh for the density of states): 6 s on 16 vCPUs (AMD EPYC)."]}}